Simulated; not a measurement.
{"formula": "C18H28N2O2", "space_group": "P-1", "property": "orbital make-up of the electronic states", "method": {"name": "r²SCAN+rVV10, with Löwdin's projections of the states", "program": "our DFT code", "known_error": "In our tests on 61 crystals, our DFT code and VASP agreed within 0.05 eV on a centre and 1 point on a share nine times in ten, but another choice of orbitals often changes a share by 10 to 60% of itself, and typically moves a centre by 0.1 eV, or by 0.3 for an early metal's d and 0.7 for a metal's p."}, "notes": ["Our DFT code projects the states on free atoms' orbitals, made orthogonal by Löwdin's method, and our own script averages over energy, so counts and shares are approximate.", "A shell's centre is the mean energy of the middle 80% of its filled states, over all its element's atoms, and its marks are the means around their 10% and 90% points. Its count includes its share of the bonds, so a formally empty shell has one too.", "Energies are from the valence-band top, and states are counted down to −12 eV. A shell may have gaps between its marks, so its centre is a mean and needn't be a level. Weight in a distant band can pull a mark far out, and the centre too.", "The shares of the highest filled and the lowest empty state are means over any states that are degenerate with them. Those within 0.3 eV can differ, since a flatter band nearby can outweigh that state.", "The rest of the states lies in shells that aren't named, such as most elements' outer s, or in no orbital, as between the atoms.", "The remaining notes are on the crystal's structure and ground state.", "In a crystal of molecules, the gap in r²SCAN+rVV10 was typically 35 to 45% narrower than by G₀W₀ in our tests."], "caution": "Some of these results are doubtful; see the notes after them.", "values": {"filled_shells": {"C 2p": {"electrons_per_atom": 2.9, "centre_eV": -5.51, "lower_mark_eV": -9.7, "upper_mark_eV": -2.5}, "H 1s": {"electrons_per_atom": 0.7, "centre_eV": -5.83, "lower_mark_eV": -10.6, "upper_mark_eV": -2.7}, "O 2p": {"electrons_per_atom": 4.7, "centre_eV": -5.07, "lower_mark_eV": -9.4, "upper_mark_eV": -1.4}, "N 2p": {"electrons_per_atom": 3.4, "centre_eV": -4.72, "lower_mark_eV": -9.9, "upper_mark_eV": -1.0}}, "shares_within_0.3_eV_of_the_valence_band_top_percent": {"C 2p": 63, "O 2p": 33, "H 1s": 1, "N 2p": 1, "the rest": 2}, "shares_within_0.3_eV_of_the_conduction_band_bottom_percent": {"C 2p": 84, "H 1s": 7, "N 2p": 1, "the rest": 9}, "shares_of_the_highest_filled_state_percent": {"C 2p": 63, "O 2p": 33, "H 1s": 2, "N 2p": 1, "the rest": 1}, "shares_of_the_lowest_empty_state_percent": {"C 2p": 83, "H 1s": 8, "N 2p": 1, "the rest": 9}}, "structure": {"cell": {"a": 6.072, "b": 8.109, "c": 8.548, "alpha": 70.68, "beta": 81.69, "gamma": 80.09}, "sites": [["C", "2i", -0.0029, 0.1992, 0.1028], ["C", "2i", 0.0392, 0.1687, 0.2819], ["C", "2i", 0.2156, 0.1691, 0.9972], ["C", "2i", 0.24, 0.2461, 0.4658], ["C", "2i", 0.333, 0.5549, 0.3902], ["C", "2i", 0.3824, 0.2821, 0.0124], ["C", "2i", 0.3776, 0.376, 0.4819], ["C", "2i", 0.4153, 0.2459, 0.1938], ["C", "2i", 0.4548, 0.6761, 0.4098], ["H", "2i", 0.0831, 0.6653, 0.9502], ["H", "2i", 0.1162, 0.7999, 0.6449], ["H", "2i", 0.1009, 0.0279, 0.3401], ["H", "2i", 0.1205, 0.888, 0.8986], ["H", "2i", 0.0751, 0.2597, 0.5352], ["H", "2i", 0.1408, 0.5049, 0.2607], ["H", "2i", 0.1836, 0.1992, 0.8674], ["H", "2i", 0.2866, 0.0295, 0.0419], ["H", "2i", 0.3214, 0.1102, 0.5213], ["H", "2i", 0.3187, 0.4219, 0.9582], ["H", "2i", 0.419, 0.8138, 0.3365], ["H", "2i", 0.4917, 0.1074, 0.2468], ["H", "2i", 0.4696, 0.6707, 0.7932], ["H", "2i", 0.4553, 0.7409, 0.0561], ["O", "2i", 0.1723, 0.6129, 0.2812], ["N", "2i", 0.2025, 0.2779, 0.2916]], "relaxed_in": "r²SCAN+rVV10", "starting_structure": "a measured one from the Crystallography Open Database"}, "ground_state": {"method": "r²SCAN+rVV10", "program": "our DFT code", "energy_above_hull_meV_per_atom": 120, "magnetic_order": "none"}, "notes_on_the_results": {"notes": ["What a shell has below the lowest energy that is counted, as in the 2s bands of N, O and F, is left out, so its count can be short. That limit may run through a band here, so the marks and centres of H 1s may depend on it.", "The remaining notes are on the crystal's structure and ground state.", "Its volume ends 8% smaller than in the measured structure from which it began. The calculation leaves out thermal and zero-point expansion."]}, "run_times": {"this_property": ["Our DFT code, r²SCAN+rVV10 single point with density of states (50 atoms, 60 k-points, 560-point k-mesh for the density of states): 99 s on 16 vCPUs (Intel Xeon)."]}}